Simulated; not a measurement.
{"formula": "Al2Te5", "space_group": "Cmc2_1", "property": "refractive index and optical absorption", "method": {"name": "r²SCAN+rVV10 by independent particles, moved to HSE06's gap, without excitons, local fields, phonons or spin–orbit coupling", "program": "dft", "known_error": "In our tests on 54 crystals with direct gaps over 1.2 eV, it missed the refractive index measured below the gap by 3% on average, while Abbe numbers were about a quarter too high, and absorption near the edge was often only half the measured."}, "notes": ["Local fields would lower the index and the absorption most for light polarised perpendicular to its layers. In our tests on four layered semiconductors, that index less the one within the layers was 0.2 to 0.6 too high, so a large birefringence may be half the real one, and a small one many times too small or of the wrong sign. If p, d or f levels of Te form a band edge, spin–orbit coupling mixes them, which can brighten a weak or forbidden transition, though not one that parity forbids.", "The onsets share the error of HSE06's gap. In our tests on 150 semiconductors to which it gave 1 to 4 eV, HSE06 missed the measured gap by 0.3 eV on average, and was up to about 1 eV too narrow in ionic ones.", "Coordinates of k are in the reciprocal axes of the conventional cell.", "The remaining notes are on the crystal's structure and ground state.", "The gap in r²SCAN+rVV10 is typically 20 to 30% too narrow, by our tests.", "With spin–orbit coupling a gap in r²SCAN+rVV10 is usually too narrow, so it needn't be nearer the real one than the gap without."], "caution": "Some of these results are doubtful; see the notes after them.", "values": {"refractive_index_at_long_wavelengths": 3.37, "electronic_permittivity": 11.5, "refractive_index_at_589_nm": 4.04, "refractive_index_at_589_nm_by_polarisation": {"along a": 5.06, "along b": 3.22, "along c": 3.84}, "birefringence_at_long_wavelengths": 0.945, "birefringence_at_589_nm": 1.842, "abbe_number": null, "onset_of_direct_absorption_at_1_per_μm_eV": 1.77, "onset_above_band_gap_eV": 0.2, "onset_of_direct_absorption_at_10_per_μm_eV": 1.86, "direct_absorption_at_589_nm_per_μm": 43, "efficiency_of_an_ideal_solar_cell_0.5_μm_thick_by_direct_absorption_percent": 24.1}, "structure": {"cell": {"a": 4.163, "b": 16.017, "c": 13.818}, "sites": [["Al", "4a", 0, 0.002, 0], ["Al", "4a", 0, 0.3867, 0.3529], ["Te", "4a", 0, 0.0153, 0.8073], ["Te", "4a", 0, 0.146, 0.5717], ["Te", "4a", 0, 0.2406, 0.2747], ["Te", "4a", 0, 0.307, 0.9225], ["Te", "4a", 0, 0.4003, 0.5465]], "relaxed_in": "r²SCAN+rVV10", "starting_structure": "a guess, made by putting other elements into another crystal's structure, and relaxing or resizing it with learned potentials"}, "ground_state": {"method": "r²SCAN+rVV10", "program": "dft", "energy_above_hull_meV_per_atom": 0, "magnetic_order": "none"}, "notes_on_the_results": {"notes": ["Every transition is moved up by 0.29 eV, which makes the least direct gap 1.73 eV, as in HSE06. The band gap in HSE06 is 1.57 eV, and without phonons nothing is absorbed between the two.", "The transition across r²SCAN+rVV10's least direct gap, at a point near k = (0, 0.83, 0), is weak: its Kane energy 2|p|²/m is 0.70 eV, as a mean over polarisations (0.00 along a, 0.05 along b and 2.0 along c). The first transition at that point whose mean Kane energy is 1 eV or more lies 0.10 eV higher.", "The polarisations' onsets lie close together: their spread, from where one reaches 1 per μm to where all do, is 0.06 eV.", "Up to 9 eV, the mean ε₂, smoothed by 0.1 eV, has peaks of 17 at 2.1 eV, 16 at 2.8 eV and 10 at 5.0 eV.", "Light of 589 nm lies above the direct gap, so the index there is the real part of a complex one, which we haven't tested and which can change fast with the wavelength. The mean index doesn't rise from 656 nm to 486, where it is 5.00 and 3.78, so it has no Abbe number.", "The mean indices, the absorption, its onsets and the efficiency are from n and k averaged over the three principal polarisations, whose permittivities are the eigenvalues of the complex tensor. The electronic permittivity is the mean of those eigenvalues in the static limit, and so needn't be the mean index squared. At 589 nm the three polarisations have indices of 3.22, 3.84 and 5.06, and coefficients 4πk/λ of 7.9, 30 and 92 per μm. Where the polarisations differ much, a real film or powder can be far from their mean, depending on its grains' size and orientation.", "Sunlight (AM1.5G) offers 26.7 mA/cm² above the band gap of 1.57 eV, of which a film 500 nm thick on a mirror, with no reflection at its front, absorbs 20.7 by direct transitions. With only the radiative loss of a perfect absorber with that gap, a film's efficiency would be 24.1%.", "Spin–orbit coupling, which is left out, narrows the least direct gap by 0.27 eV, and may move the onsets by as much."]}, "run_times": {"this_property": ["HSE06 single point with band energies (14 atoms, 40 k-points, bands at 8 k-points): 52 s on 32 vCPUs (AMD EPYC).", "r²SCAN+rVV10 single point with independent-particle optics (14 atoms, 48 k-points, 24-point k-mesh for the optics, 166 bands, k·p interpolation between the k-points): 1.8 min on 4 vCPUs (AMD EPYC).", "r²SCAN+rVV10 single point with independent-particle optics (14 atoms, 48 k-points, 1 k-point for the optics, 24 empty bands): 65 s on 4 vCPUs (AMD EPYC).", "Together these used 39 vCPU-minutes."]}}